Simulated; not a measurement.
{"formula": "Cu3(PO4)2", "space_group": "P2_1/c", "property": "magnetic ground state among collinear orders", "method": {"name": "r²SCAN+U (U = 3 eV on Cu)", "program": "dft", "known_error": "It can choose the wrong order, or give one to a crystal that really has none, and on three antiferromagnets of divalent Cu in our tests, r²SCAN with a U made the strongest coupling 1.3 to 1.9 times the measured one. Its competing phases and elements may have used any of our builds. Put on one zero, their energies agreed within 0.13 meV per atom in nine of ten, but about one magnetic run in fifty ended in another state."}, "notes": ["The moments are spins alone, and a site's is that within a sphere whose radius is about 0.4 of its atom's shortest bond.", "A label such as Cu1 counts that element's sites, in the structure's order.", "In our tests on ten oxides and oxychlorides of divalent Cu, the gap in r²SCAN with a U missed measured ones by 0.4 eV on average, and was from 1.0 too narrow to 0.4 too wide."], "caution": "Some of these results are doubtful; see the notes after them.", "structure": {"cell": {"a": 6.006, "b": 7.555, "c": 6.423, "beta": 110.08}, "sites": [["Cu", "2a", 0, 0, 0], ["Cu", "4e", 0.2752, 0.2353, 0.3992], ["P", "4e", 0.2596, 0.6156, 0.1562], ["O", "4e", 0.0526, 0.7459, 0.5872], ["O", "4e", 0.2271, 0.0039, 0.8425], ["O", "4e", 0.2527, 0.51, 0.9542], ["O", "4e", 0.4965, 0.7143, 0.2523]], "relaxed_in": "r²SCAN+U (U = 3 eV on Cu)", "starting_structure": "a calculated one from the Alexandria database"}, "values": {"magnetic_order": "ferrimagnetic", "kind_of_order_is_decided_in_this_method": false, "net_moment_μB_per_formula_unit": 1.0, "magnetisation_T": 0.085, "site_moments_μB": {"Cu1": 0.73, "Cu2": [0.74, -0.74], "O1": [0.08, 0.01], "O2": [0.09, 0.02], "O3": [0.06, -0.06], "O4": [0.05, -0.05]}, "list_of_orders": [{"order": "the ground state's order (spins opposed in half of the Cu1–Cu2 pairs at 2.81 Å, half at 3.09 Å, none of the Cu2–Cu2 pairs at 3.22 Å and none of the Cu1–Cu1 pairs at 4.96 Å)", "energy_meV_per_magnetic_atom": -3.6}, {"order": "spins opposed in half of the Cu1–Cu2 pairs at 2.81 Å, half at 3.09 Å, none of the Cu2–Cu2 pairs at 3.22 Å and all of the Cu1–Cu1 pairs at 4.96 Å", "energy_meV_per_magnetic_atom": -3.6}, {"order": "spins opposed in 1/4 of the Cu1–Cu2 pairs at 2.81 Å, 3/4 at 3.09 Å, half of the Cu2–Cu2 pairs at 3.22 Å and all of the Cu1–Cu1 pairs at 4.96 Å", "energy_meV_per_magnetic_atom": -2.7}, {"order": "spins opposed in all of the Cu1–Cu2 pairs at 2.81 Å, all at 3.09 Å, none of the Cu2–Cu2 pairs at 3.22 Å and none of the Cu1–Cu1 pairs at 4.96 Å", "energy_meV_per_magnetic_atom": -2.4}, {"order": "parallel spins", "energy_meV_per_magnetic_atom": 0}]}, "ground_state": {"method": "r²SCAN+U", "program": "dft", "energy_above_hull_meV_per_atom": 37}, "notes_on_the_results": {"notes": ["By their coarse meshes of k-points, the list's energies can be several meV off.", "The crystal lies 37 meV per atom above another structure of this formula, one from the Materials Project in space group P-1.", "The magnetic order is undecided, since the lowest states are too close to rank with confidence. One of them has opposed spins and no net moment, and the values are for another. Spins are opposed in half of the Cu1–Cu2 pairs at 2.81 Å and in half at 3.09 Å.", "This is the lowest state found from 19 collinear starts. The list's distances and energies, per Cu, are from rougher runs with fewer k-points, on the structure relaxed from parallel spins. With the full k-points, and relaxed only where that promised a gain, this state lies 3.6 meV per Cu below parallel spins. Relaxing this order promised next to no gain, so its structure is the one to which the parallel start relaxed. The gap depends on the order: in r²SCAN+U and on the same k-points, another state, with opposed spins and no net moment, has a gap that is 0.06 eV wider. The list leaves out further states, from −2.7 up.", "The electrons with a U may settle in several states, and this is the lowest that a search found in this cell."]}}